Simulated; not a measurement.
{"formula": "Ba4SrSn5O15", "space_group": "P4/mmm", "property": "surface energy and band edges", "of": {"face": "(1 0 0)", "terminations": ["Ba4SrO5, with Sn5O10 at 2.06 Å beneath it as cut", "Sn5O10, with Ba4SrO5 at 2.06 Å beneath it as cut"]}, "method": {"name": "r²SCAN on a slab, with HSE06 for the band edges that are marked so", "program": "dft", "known_error": "In our tests on ten faces, ionisation energies were on average 0.4 eV off in HSE06 and 0.8 in r²SCAN, and up to 1.1 and 1.7 too low (MgO), and seven faces' affinities 0.3 and 0.4 eV off on average, and up to 0.9 and 1.2; the surface energy is untested."}, "notes": ["The band edges are the crystal's own, and leave out the face's states in the gap, which either side may hold.", "The cut breaks 18.9 Ba–O (2.91 to 2.93 Å), 5.9 Sn–O (2.06 Å) and 4.7 Sr–O (2.86 to 2.91 Å) bonds per nm², for the two new faces together.", "The slab's two sides differ, so its energy and stress are their means, and any pair of numbers is in the order of the terminations.", "The slab is bare and stoichiometric. A learned potential (PET-OMat) chose its cut and starting positions, from which r²SCAN relaxed it, with its middle held. A reconstruction may have been missed.", "The values leave out spin–orbit coupling.", "The remaining notes are on the crystal's structure and ground state.", "The gap of an oxide of Zn, Cd, In or tetravalent Sn in r²SCAN is often half the real one."], "values": {"mean_surface_energy_J_per_m2": 1.21, "ionisation_energy_eV": [4.1, 5.87], "electron_affinity_eV": [2.48, 4.25], "ionisation_energy_hse06_eV": [4.85, 6.45], "electron_affinity_hse06_eV": [2.29, 3.89], "filled_surface_states_above_valence_top_eV": 0.22, "empty_surface_states_below_conduction_bottom_eV": 0.76, "mean_tensile_surface_stress_averaged_over_directions_N_per_m": 2.1, "outer_atoms_move_out_from_slab_middle_A": [{"Ba": -0.11, "Sr": -0.36, "O": 0.0}, {"Sn": -0.04, "O": {"least": -0.1, "greatest": 0.0}}]}, "structure": {"cell": {"a": 4.117, "c": 20.585}, "sites": [["Ba", "2g", 0, 0, 0.1979], ["Ba", "2g", 0, 0, 0.3994], ["Sr", "1a", 0, 0, 0], ["Sn", "1d", 0.5, 0.5, 0.5], ["Sn", "2h", 0.5, 0.5, 0.098], ["Sn", "2h", 0.5, 0.5, 0.2989], ["O", "1c", 0.5, 0.5, 0], ["O", "2e", 0, 0.5, 0.5], ["O", "2h", 0.5, 0.5, 0.1985], ["O", "2h", 0.5, 0.5, 0.3995], ["O", "4i", 0, 0.5, 0.0963], ["O", "4i", 0, 0.5, 0.2988]], "relaxed_in": "r²SCAN", "starting_structure": "a calculated one from the Materials Project", "slab": {"atoms": 125, "thickness_A": 20.6, "surface_cell": {"a": 4.12, "b": 20.58, "gamma": 90.0}}}, "ground_state": {"method": "r²SCAN", "program": "dft", "energy_above_hull_meV_per_atom": 7, "magnetic_order": "none"}, "run_times": {"this_property": ["The learned potential PET-OMat, first guess at the structure, which DFT may not use (25 atoms): 13 s on 4 vCPUs (AMD EPYC).", "The learned potential PET-OMat, screening and relaxations of candidate slabs, 5 runs: from 40 s (at most 128 atoms, 1 face) to 6.3 min (at most 128 atoms, 12 faces) on 16 vCPUs, summing to 12 min.", "r²SCAN single point, 23 runs: from 21 s (50 atoms, 25 k-points, cell with vacuum) to 14 min (125 atoms, 42 k-points, cell with vacuum) on 16 vCPUs (Intel Xeon), summing to 1.7 h.", "r²SCAN single point, 12 runs: from 16 s (25 atoms, 30 k-points) to 5.6 min (25 atoms, 714 k-points) on 4 vCPUs, summing to 15 min.", "r²SCAN relaxation in a fixed cell, 3 runs (cell with vacuum): from 16 s (25 atoms, 16 k-points, 5 steps) to 2.2 min (75 atoms, 4 k-points, 6 steps) on 4 vCPUs (Intel Xeon), summing to 3.1 min.", "r²SCAN relaxation in a fixed cell, 9 runs (cell with vacuum): from 40 s (50 atoms, 36 k-points, 4 steps) to 13 min (125 atoms, 18 k-points, 8 steps) on 16 vCPUs (Intel Xeon), summing to 42 min.", "r²SCAN single point with band energies, 3 runs (cell with vacuum): from 63 s (50 atoms, 49 k-points, bands at 23 k-points) to 6.7 min (125 atoms, 14 k-points, bands at 15 k-points) on 16 vCPUs (Intel Xeon), summing to 8.9 min.", "r²SCAN single point with band energies, 2 runs (25 atoms, bands at 1 k-point): 14 s (25 k-points) and 18 s (36 k-points) on 4 vCPUs (Intel Xeon).", "HSE06 single point with band energies (25 atoms, 36 k-points, bands at 1 k-point): 20 s on 16 vCPUs (AMD EPYC).", "HSE06 single point, 4 runs (cell with vacuum): from 43 s (25 atoms, 16 k-points) to 6.2 min (75 atoms, 5 k-points) on 16 vCPUs (Intel Xeon), summing to 13 min.", "Together these used 49 vCPU-hours.", "These runs were for 8 cuts of its faces together."]}}